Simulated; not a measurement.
{"formula": "Ti5Mo", "space_group": "P4/mmm", "property": "Bader charges", "method": {"name": "r²SCAN, with Bader's analysis of the density", "program": "our DFT code", "known_error": "In our tests on over 100 crystals, our DFT code's and VASP's mean charges of an element differed by 0.01 e in the median, and by about 0.3 e at most, in perchlorates, where our DFT code's match a calculation with all the electrons."}, "notes": ["Sites are numbered by element in the order of the structure's list, and are given only where an element's atoms differ by 0.05 e or more.", "A Bader charge is not an oxidation state: in a salt it's usually smaller, and in an alloy it also counts how the atoms share the space.", "Our own script averages the atoms' charges, and gives any maximum of the density on a bond between two like atoms of a non-metal or metalloid to those atoms.", "Electrons between the atoms, as in an electride, count as an atom's unless the density has a maximum there.", "The remaining notes are on the crystal's structure and ground state.", "r²SCAN can give a metal moments that are too large, or that the real one lacks, and can choose the wrong order."], "caution": "The crystal's structure or ground state is in some doubt; see the notes after the results.", "values": {"mean_charges_e": {"Ti": 0.31, "Mo": -1.54}, "charges_of_unlike_sites_e": {"Ti1": 0.04, "Ti2": 0.72, "Ti3": 0.03}, "mean_basin_volumes_Å3": {"Ti": 15.9, "Mo": 22.8}}, "structure": {"cell": {"a": 3.161, "c": 10.239}, "sites": [["Ti", "1a", 0, 0, 0], ["Ti", "2g", 0, 0, 0.3546], ["Ti", "2h", 0.5, 0.5, 0.1743], ["Mo", "1d", 0.5, 0.5, 0.5]], "relaxed_in": "r²SCAN", "starting_structure": "a calculated one from the Alexandria database"}, "ground_state": {"method": "r²SCAN", "program": "our DFT code", "energy_above_hull_meV_per_atom": 80, "magnetic_order": "antiferromagnetic"}, "notes_on_the_results": {"notes": ["The remaining notes are on the crystal's structure and ground state.", "Another structure of this formula, one from Alexandria in space group P-1, lies 47 meV per atom below the crystal."]}, "run_times": {"this_property": ["Our DFT code, r²SCAN single point with Bader charges (12 atoms, 432 k-points, spin-polarised): 28 s on 16 vCPUs (Intel Xeon)."]}}